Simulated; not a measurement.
{"formula": "YAu4In", "space_group": "P4/mmm", "property": "orbital make-up of the electronic states", "method": {"name": "r²SCAN, with Löwdin's projections of the states", "program": "our DFT code", "known_error": "In our tests on 61 crystals, our DFT code and VASP agreed within 0.05 eV on a centre and 1 point on a share nine times in ten, but another choice of orbitals often changes a share by 10 to 60% of itself, and typically moves a centre by 0.1 eV, or by 0.3 for an early metal's d and 0.7 for a metal's p."}, "notes": ["Our DFT code projects the states on free atoms' orbitals, made orthogonal by Löwdin's method, and our own script averages over energy, so counts and shares are approximate.", "A shell's centre is the mean energy of the middle 80% of its filled states, over all its element's atoms, and its marks are the means around their 10% and 90% points. Its count includes its share of the bonds, so a formally empty shell has one too.", "Energies are from the Fermi level, and states are counted down to −12 eV, or −17 for Y 4d, In 5s and In 5p. A shell may have gaps between its marks, so its centre is a mean and needn't be a level. Weight in a distant band can pull a mark far out, and the centre too.", "Densities of states are of both spins, and are converged to about 5%, except beside narrow peaks and in dips. Those at the Fermi level are averaged over about 0.1 eV, so beside a steep edge they take in its tail.", "The d shell of Y is wide enough to take in part of the neighbours' states, so its weight in the filled states and at the Fermi level can be too high.", "These states are calculated without spin–orbit coupling, which would split Au 5d and In 5p."], "caution": "Some of these results are doubtful; see the notes after them.", "structure": {"cell": {"a": 3.691, "c": 8.911}, "sites": [["Y", "1a", 0, 0, 0], ["Au", "2g", 0, 0, 0.3373], ["Au", "2h", 0.5, 0.5, 0.1714], ["In", "1d", 0.5, 0.5, 0.5]], "relaxed_in": "r²SCAN", "starting_structure": "a calculated one from the Alexandria database"}, "values": {"filled_shells": {"Y 4d": {"electrons_per_atom": 2.2, "centre_eV": -3.16, "lower_mark_eV": -6.1, "upper_mark_eV": -0.4}, "Au 5d": {"electrons_per_atom": 9.6, "centre_eV": -4.71, "lower_mark_eV": -6.0, "upper_mark_eV": -3.4}, "In 5s": {"electrons_per_atom": 1.4, "centre_eV": -5.5, "lower_mark_eV": -8.9, "upper_mark_eV": -0.6}, "In 5p": {"electrons_per_atom": 2.2, "centre_eV": -4.24, "lower_mark_eV": -7.5, "upper_mark_eV": -0.9}}, "states_at_the_fermi_level_per_eV_per_atom": 0.37, "mean_states_per_eV_per_atom_in_ranges_from_the_fermi_level": {"−1.5 to 0 eV": 0.32, "−0.3 to 0 eV": 0.37, "0 to 0.3 eV": 0.39, "0 to 1.5 eV": 0.39}, "shares_at_the_fermi_level_percent": {"Y 4d": 26, "In 5p": 13, "Au 5d": 11, "In 5s": 10, "the rest": 41}, "states_at_the_fermi_level_per_eV_per_atom_of_its_element": {"Y 4d": 0.57, "Au 5d": 0.06, "In 5s": 0.21, "In 5p": 0.29}}, "ground_state": {"method": "r²SCAN", "program": "our DFT code", "energy_above_hull_meV_per_atom": 90, "magnetic_order": "none"}, "notes_on_the_results": {"notes": ["Within 1.5 eV of the Fermi level the density of states, per eV and atom and averaged over about 0.1 eV, is highest (0.60) at +1.45 eV. Within 1.5 eV of the Fermi level it is lowest (0.26) at −1.45 eV.", "The rest of the states lies in shells that aren't named, such as most elements' outer s, or in no orbital, as between the atoms. At the Fermi level it is so large that the named shells are a poor description. Most metals' empty p shells aren't projected on, so their neighbours' counts and shares take in part of that weight.", "The remaining notes are on the crystal's structure and ground state.", "The crystal's relaxation began in space group P-1 with 6 atoms in the primitive cell, and ended within 0.03 Å of the higher symmetry of space group P4/mmm."]}, "run_times": {"this_property": ["Our DFT code, r²SCAN single point with density of states (6 atoms, 400 k-points, 2,592-point k-mesh for the density of states): 78 s on 16 vCPUs (Intel Xeon)."]}}